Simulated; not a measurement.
{"formula": "ScPdCu4", "space_group": "F-43m", "property": "electric field gradients and quadrupole couplings", "method": {"name": "r²SCAN", "program": "dft", "known_error": "In our tests on 74 crystals, 83 quadrupole couplings of various elements lay typically 10% from the measured ones, and within 25% four times in five, though small ones can be far off."}, "notes": ["The gradients are for atoms at rest. Vzz is the tensor's principal value of largest size. A coupling is the size of eQVzz/h, for the isotope's tabulated quadrupole moment Q (Stone, IAEA, INDC(NDS)-0833, 2021)."], "values": {"sites": {"Sc": {"Vzz_1e21_V_per_m2": 0.0}, "Pd": {"Vzz_1e21_V_per_m2": 0.0}, "Cu": {"Vzz_1e21_V_per_m2": -2.92, "asymmetry": 0.0, "Vzz_axis": "along ⟨111⟩", "isotope": "63Cu", "quadrupole_coupling_size_MHz": 15.6, "highest_NQR_line_MHz": 7.78}}}, "structure": {"cell": {"a": 6.852}, "sites": [["Sc", "4a", 0, 0, 0], ["Pd", "4c", 0.25, 0.25, 0.25], ["Cu", "16e", 0.6245, 0.6245, 0.6245]], "relaxed_in": "r²SCAN", "starting_structure": "a calculated one, made by putting other elements into a structure from the Materials Project or the Crystallography Open Database and relaxing it with the learned potential PET-OMat"}, "ground_state": {"method": "r²SCAN", "program": "dft", "energy_above_hull_meV_per_atom": 0, "magnetic_order": "none"}, "notes_on_the_results": {"notes": ["Among the atoms of Cu, Vzz lies along 4 different directions.", "By Löwdin's projections, Cu's d orbitals hold 9.75 electrons, and dxy + dx²−y² − (dxz + dyz)/2 − dz² is +0.01, with z along the axis of Vzz. These counts move charge from anions to cations, so they compare only between sites with like neighbours, and to about 0.03 electron. A positive imbalance makes Vzz more positive, but uneven p orbitals, which aren't counted, often outweigh it."]}, "run_times": {"this_property": ["r²SCAN single point with electric field gradients, 2 runs (6 atoms): 15 s (13×13×13 k-mesh) and 23 s (17×17×17 k-mesh) on 4 vCPUs (AMD EPYC).", "r²SCAN single point (6 atoms, 10×10×10 k-mesh): 11 s on 4 vCPUs (AMD EPYC).", "Together these used 3.3 vCPU-minutes."]}}